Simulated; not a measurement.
{"formula": "Pd12Ag3Sb", "space_group": "P4/mmm", "property": "band gap", "method": {"name": "HSE06, without phonons or spin–orbit coupling", "program": "dft", "known_error": "In our tests HSE06 closed several narrow gaps, of up to 0.3 eV, and an optical one of 0.75 eV. A zero can also be false where the real crystal has a lower symmetry."}, "notes": ["The run keeps the crystal's symmetry, so it could miss a gap that needs orbitals or charges to order."], "caution": "Some of these results are doubtful; see the notes after them.", "values": {"band_gap_eV": 0.0, "sizes_of_the_largest_moments_within_atomic_spheres_μB": {"Pd": 0.41}}, "structure": {"cell": {"a": 4, "c": 15.633}, "sites": [["Pd", "1a", 0, 0, 0], ["Pd", "1b", 0, 0, 0.5], ["Pd", "2g", 0, 0, 0.2484], ["Pd", "4i", 0, 0.5, 0.124], ["Pd", "4i", 0, 0.5, 0.3752], ["Ag", "1c", 0.5, 0.5, 0], ["Ag", "2h", 0.5, 0.5, 0.2486], ["Sb", "1d", 0.5, 0.5, 0.5]], "relaxed_in": "r²SCAN", "starting_structure": "a calculated one from the Alexandria database"}, "ground_state": {"method": "r²SCAN", "program": "dft", "energy_above_hull_meV_per_atom": 27, "band_gap_eV": 0.0, "band_gap_with_spin_orbit_eV": 0.0, "magnetic_order": "ferromagnetic", "kind_of_order_is_decided_in_this_method": false}, "notes_on_the_results": {"notes": ["Neither spin has a gap at the Fermi level in HSE06.", "HSE06's run for the gap ends with other moments than the ground state's: the net moment per formula unit goes from 0.85 to 2.36 μB.", "The remaining notes are on the crystal's structure and ground state.", "The magnetic order is undecided, since the lowest states are too close to rank with confidence. DFT often gives a metal weak moments that the real one lacks, so this one's may not be real."]}, "run_times": {"this_property": ["HSE06 single point with band energies (16 atoms, 98 k-points, bands at 11 k-points, spin-polarised): 1.9 min on 32 vCPUs (Intel Xeon)."]}}